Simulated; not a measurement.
{"film": "amorphous In–Ga–Zn oxide (In:Ga:Zn = 5:1:6)", "defect": "one added H", "method": "Plane-wave PAW DFT in VASP 6.6.1, with the potentials In_d, Ga_d_GW, Zn, O and H, at 450 eV, in a periodic amorphous cell of about 72 metal atoms, made self-consistent at the one k-point (¼, ¼, ¼). Each run begins with a rough one in PBEsol, which in a charged cell gives a BRMIX warning, as it starts from neutral atoms. Every run is a single point at a structure that r²SCAN relaxed in our DFT code, in a cell that a learned potential had quenched. A defect's structure is a minimum from a search about one site. It needn't be the lowest there, nor its charge the stable one. The cell has one defect for about 100 O, and a uniform background cancels any charge. Its O are matched to the perfect film's by the least movement, which also names any vacant site, and a distance from the defect is from the nearest of that site and its H. r²SCAN and LAK are meta-GGAs, and HSE06 is a screened hybrid. A quadrupole coupling, as NMR sees it, is C_Q = eQV_zz/h, where V_zz is the largest principal value in size of the electric field gradient at the nucleus, with the atoms at rest and no spin. η is that tensor's asymmetry, from 0 to 1, and near 1 the sign of C_Q means little. Q is 2.85783 for ²H, −25.58 for ¹⁷O, 772 for ¹¹⁵In, 107 for ⁷¹Ga and 122 for ⁶⁷Zn, in mb (Pyykkö, Mol. Phys. 116, 1328, 2018), the last good to 8%. The cores are frozen, so their polarisation is left out. The atoms described are any H, any hydroxyl's O, the nearest metal to any H on metal and, where electrons are trapped, the nearby metal or pair of metals whose spheres gain most s electrons in r²SCAN. Beside an H, those must also match the metals that hold the electrons in our DFT code. If that leaves no O or no metal, the most changed one is added, which is that within 4 Å whose 1s level the defect moves most, up or down. In, Ga and Zn count as bonded to O within 2.65, 2.35 and 2.5 Å, and to H within 2.45, 2.2 and 2.25, and H to O within 1.3.", "film's_making": "The film is modelled by 7 cubic, periodic and stoichiometric cells of 162 atoms, with no surface and no hydrogen of their own. A learned potential cooled each from a melt, at 10 K/ps from 1,900 to 700 K, at no pressure. 1 more of this film's cells was dropped for beginning to crystallise. r²SCAN relaxed the cells to zero pressure, though a cube keeps a shear stress of about 1 GPa, and aged them: it put a vacancy (neutral, and +2) or a proton at each O, or a hydride beside each metal atom, relaxed, undid that and relaxed again, and kept any form that was over 0.04 eV lower with no O–O or metal–metal bond. A wider search can still find lower ones. A sputtered or ALD film isn't made so, and its structure may differ.", "known_errors": "Against PySCF's r²SCAN with all electrons in 11 small molecules, the gradients at In, Ga and Zn were on average 10 to 12% too small with the usual potentials, and 2 to 4% with semicore ones, which free the next s and p shells. With either they were about 4% too small at O, and 3% too large at H. In four cells of amorphous InGaZnO₄, semicore potentials raised In's by 10%, Ga's by 9% and Zn's by 4%. No value here is corrected for that. In five defects' cells with the usual potentials, a cutoff of 600 eV or four k-points moved an element's in r²SCAN by under 1% on average. No larger cell was tried, and no second code has repeated a film.", "lab_check": "Against seven measured couplings of Zn, Ga and O in crystalline oxides and hydroxides, r²SCAN's median miss was 20%, which misses our bar of 15%, LAK's 20% and HSE06's 18%. r²SCAN's were 20 to 26% too small at three Ga, 43% at the one Zn, and up to 17% too large at three O. With semicore potentials, which we tried afterwards, its median miss was 18%. We found none at In or H, or in a film.", "series": "Quadrupole couplings: added H atoms in amorphous In–Ga–Zn oxide (In:Ga:Zn = 5:1:6)", "cell": {"name": "cell 1, site 138", "atoms_with_no_defect": "In30 Ga6 Zn36 O90", "side_Å": 12.66, "film's_density_g/cm³": 6.14}, "charge": "+1", "hydrogen_is": "a hydroxyl", "atoms_within_4_Å_of_the_defect_or_described_below,_by_their_numbers_in_this_cell,_xyz_in_Å": "H 162: 0.00 0.00 0.00; O 142: 0.55 -0.70 0.38; Zn 47: 0.91 -0.22 2.38; In 1: 2.35 -0.86 -1.08; In 26: -1.15 -2.20 1.14; O 123: 1.98 1.10 -1.64; In 14: 0.89 2.64 -0.72; O 106: -0.44 2.72 0.87; Zn 38: -2.10 1.78 0.89; O 90: -1.88 -2.21 -0.78; O 138: -0.82 2.12 -2.01; O 84: -3.08 0.50 -0.18; O 88: -0.75 -1.13 2.91; In 2: -0.96 -1.73 -2.56; O 152: 1.05 -1.94 -2.45; Zn 37: -2.55 1.22 -1.93; O 86: 1.48 1.51 2.77; O 108: -1.97 1.50 2.83; O 158: 2.63 -2.79 -0.10; O 156: 2.62 -1.14 2.61; O 93: -2.43 -0.41 -3.08", "nuclei": [{"nucleus": "²H of atom 162", "is": "a hydroxyl's H", "neighbours_(and_how_many_O_each_metal_has)": "nearest O at 0.968 and 2.79 Å; its O has Zn at 2.09 Å (4 O), In at 2.32 Å (6 O), In at 2.39 Å (5 O)", "C_Q_MHz": {"r²SCAN": 0.304, "LAK": 0.305, "HSE06": 0.306}, "η": {"r²SCAN": 0.03, "LAK": 0.03, "HSE06": 0.03}}, {"nucleus": "¹⁷O of atom 142", "is": "a hydroxyl's O", "neighbours_(and_how_many_O_each_metal_has)": "Zn at 2.09 Å (4 O), In at 2.32 Å (6 O), In at 2.39 Å (5 O); H at 0.968 Å", "from_the_defect_Å": 0.97, "in_the_perfect_film": "Zn at 1.94 Å (4 O), In at 2.16 Å (6 O), In at 2.20 Å (5 O)", "moved_from_there_Å": 0.07, "in_the_perfect_film_in_r²SCAN": {"C_Q_MHz": 3.43, "η": 0.99}, "C_Q_MHz": {"r²SCAN": -6.85, "LAK": -7.18, "HSE06": -6.83}, "η": {"r²SCAN": 0.41, "LAK": 0.36, "HSE06": 0.44}}, {"nucleus": "⁶⁷Zn of atom 38", "is": "the most changed metal within 4 Å", "neighbours": "O at 1.91, 1.93, 1.97 and 2.33 Å; nearest metal Zn at 2.84 Å", "from_the_defect_Å": 2.9, "in_the_perfect_film": "O at 1.89, 1.89 and 1.92 Å; nearest metal Zn at 2.96 Å", "moved_from_there_Å": 0.52, "in_the_perfect_film_in_r²SCAN": {"C_Q_MHz": 50.1, "η": 0.39}, "C_Q_MHz": {"r²SCAN": 31.0, "LAK": 31.7, "HSE06": 31.7}, "η": {"r²SCAN": 0.72, "LAK": 0.7, "HSE06": 0.77}}], "other_atoms_within_4_Å": {"columns": "the atom (and its neighbours), its distance from the defect in Å, C_Q in MHz in the perfect film in r²SCAN, the same here in r²SCAN, LAK and HSE06, and η here in r²SCAN", "rows": ["Zn 47 (4 O) 2.56 -23.3 -22.4 -22.7 -23.5 0.96", "In 1 (6 O) 2.73 -151 -189 -190 -204 0.72", "In 26 (5 O) 2.73 179 -186 -185 -199 0.85", "O 123 (In3, was In4) 2.79 3.68 4.77 4.41 5.04 0.20", "In 14 (5 O) 2.88 -238 -218 -217 -229 0.74", "O 106 (In2Zn) 2.89 4.45 4.69 4.42 4.89 0.31", "O 90 (In2Zn) 3.00 3.85 4.05 3.71 4.30 0.73", "O 138 (InGaZn) 3.04 4.95 4.94 4.47 5.22 0.16", "O 84 (Zn4) 3.12 -2.80 2.69 2.50 2.80 0.89", "O 88 (In2Zn2) 3.21 -2.67 -2.81 -2.65 -3.02 0.82", "In 2 (4 O) 3.24 293 289 284 304 0.74", "O 152 (In3Zn) 3.30 -2.11 -2.29 -2.09 -2.43 0.70", "Zn 37 (4 O) 3.43 -7.7 7.1 7.2 7.2 0.87", "O 86 (GaZn2) 3.49 4.87 -5.10 -4.83 -5.28 1.00", "O 108 (In2Zn2) 3.76 -1.87 2.63 2.44 2.78 0.81", "O 158 (InZn3) 3.83 3.37 3.71 3.50 3.85 0.59", "O 156 (In2Zn2) 3.87 2.82 2.75 2.62 2.88 0.28", "O 93 (InZn2) 3.95 -2.35 -2.46 -2.28 -2.64 0.61"]}, "run_times": ["r²SCAN ground state, with core levels and field gradients, in VASP, 2 runs (162 to 163 atoms): 489 to 756 s each on 16 vCPUs (AMD EPYC, Intel Xeon).", "LAK ground state, with core levels and field gradients, in VASP (163 atoms): 682 s on 16 vCPUs (Intel Xeon).", "HSE06 ground state, with core levels and field gradients, in VASP (163 atoms): 3,568 s on 16 vCPUs (AMD EPYC)."]}